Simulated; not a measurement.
{"formula": "BaZnInGa2", "space_group": "Imm2", "property": "optical response and colour of a metal", "method": {"name": "r²SCAN", "program": "dft", "known_error": "In our tests on 21 metals, its reflectance near 633 nm missed the measured one by 4 percentage points in the median, but by 19 to 28 in copper, TiN and AuAl₂, and in an earlier test by 38 in VN."}, "notes": ["The spectrum is that of independent particles, without local fields or spin–orbit coupling. The free electrons' damping isn't calculated, but taken as 0.1 eV. The transitions between bands are smeared by 0.1 eV, and their lifetimes, which would smooth peaks and dips, are left out.", "A reflectance is a flat surface's at normal incidence, and the colour is that of its mirror reflection in daylight. They and ε are means over polarisations. The film is free-standing and has that mean ε, and the sunlight is AM1.5G. The sphere is far smaller than the wavelength, and a value for a range is a mean over photon energy. The dip is the lowest clear local minimum from 390 to 750 nm, and its place is only rough.", "The lowest plasmon is taken as the first energy at which ε₁ rises through zero with an ε₂ under 2, or under 5 if that zero is sharp. The strongest peak of energy loss can lie far higher. Over 8 eV ε₁ often grazes zero, so the plasmon can be many eV wide, and another zero could have counted. Its energy hasn't been tested against measurement."], "structure": {"cell": {"a": 4.571, "b": 4.584, "c": 11.363}, "sites": [["Ba", "2a", 0, 0, 0], ["Zn", "2a", 0, 0, 0.3857], ["In", "2b", 0, 0.5, 0.7528], ["Ga", "2a", 0, 0, 0.613], ["Ga", "2b", 0, 0.5, 0.2537]], "relaxed_in": "r²SCAN", "starting_structure": "a calculated one from the Alexandria database"}, "values": {"unscreened_plasma_energy_of_free_electrons_eV": 5.14, "least_unscreened_plasma_energy_over_polarisations_eV": 4.1, "polarisation_of_plasmon_and_onset": "along a", "lowest_plasmon_eV": 11.28, "interband_onset_eV": null, "reflectance_percent": {"450 nm": 59, "550 nm": 55, "633 nm": 59, "650 nm": 60}, "permittivity_at_633_nm": {"ε1": -3.2, "ε2": 23}, "dip_in_reflectance": {"wavelength_nm": 520, "reflectance_percent": 54}, "interband_ε2": {"0.5 eV": 48, "0.75 eV": 22, "1 eV": 17, "1.25 eV": 17, "1.5 eV": 22, "2 eV": 22, "3 eV": 18, "5 eV": 5.0}, "plasmonic_quality_−ε1/ε2_at_633_nm": 0.14, "colour_CIELAB": {"L*": 80, "a*": 4, "b*": -3, "C*": 5}, "sunlight_absorbed_by_an_opaque_piece_percent": 39, "daylight_through_a_10_nm_film_percent": 21, "width_of_hyperbolic_range_eV": 0.0, "absorption_of_a_small_sphere_in_water_um2_per_um3": {"400 to 700 nm": 12, "700 to 1350 nm": 5.7}, "mean_interband_ε2_from_800_to_2500_nm": 22}, "ground_state": {"method": "r²SCAN", "program": "dft", "energy_above_hull_meV_per_atom": 30, "magnetic_order": "none"}, "notes_on_the_results": {"notes": ["The free electrons' plasma energy is 5.14 eV (5.6 along a, 5.6 along b and 4.1 along c). The plasmon is given for light polarised along a, where the crystal conducts best. That polarisation's ε₁ first rises through zero at 1.34 eV, but with an ε₂ of 19 that is too damped to count as a plasmon. The lowest zero that is sharp, or has little loss, is the plasmon at 11.28 eV.", "Up to 8 eV, the mean ε₂ of the transitions between bands has a local peak of 29 at 1.7 eV. For light polarised along a, the ε₂ of the transitions between bands is already over 1 at 0.3 eV, the lowest energy that is looked at, so no onset is given. A clear window, in which it stays under 1 just above the plasmon, is looked for only where the plasmon lies under 5 eV.", "At 633 nm, by axis, ε is −7.5 + 22i along a, −5.5 + 23i along b and 3.4 + 24i along c. Depending on the polarisation, it reflects 62% along a, 61% along b and 54% along c, a contrast of 8 points.", "Between 0.5 and 5 eV, a small sphere of it in water absorbs with its most prominent peak at 1.32 eV, where its cross-section for each volume is 6.8 μm² per μm³ and ε is −1.6 + 18i for the polarisation that absorbs most. By 5 eV that cross-section has risen further, to 99. The sphere's plasmon needs ε₁ near −3.5 and a small ε₂.", "From 1.66 eV to 2.61 eV, ε₁ is negative for one polarisation and positive for another, and that is the widest of several such stretches. But to count as hyperbolic it has to be larger in size than ε₂ in both, and no such range is 0.05 eV wide. Within that stretch it comes nearest at 1.77 eV, where ε is −8.7 + 31i along a, −2.8 + 30i along b and 6.5 + 23i along c."]}, "run_times": {"this_property": ["r²SCAN single point with independent-particle optics (5 atoms, 480 k-points, 240-point k-mesh for the optics, 70 bands, k·p interpolation between the k-points): 64 s on 4 vCPUs (AMD EPYC)."]}}